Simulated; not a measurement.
{"formula": "C4H10CaN2O10", "space_group": "C2/c", "property": "Seebeck coefficient against doping and temperature", "of": {"carriers": "holes"}, "method": {"name": "Boltzmann equation at a constant relaxation time, on HSE06's bands with spin–orbit coupling, as our own script fitted them to its levels and r²SCAN's", "program": "The DFT code and BoltzTraP2 26.3.1", "known_error": "In our only tests with gaps over 1 eV in r²SCAN, on three oxides and TiCoSb, whose gaps reach 2.2 eV, it fell short of all 14 measured coefficients, typically by a third. Our checks add no k-points between the lines that a note describes, so a value can occasionally be off by several times what they show, above all where many bands cross near an edge, as in a supercell."}, "notes": ["Each mass is that of one parabolic band with as many holes and the same conductivity or Seebeck coefficient.", "The values without an axis are for grains of all orientations side by side. In so low a symmetry the axes are the conductivity's principal ones, which are found anew at each doping and temperature.", "While one sign of carrier conducts, the coefficient depends on how the relaxation time changes with energy, and not on its length. The second set of values has scattering in proportion to the density of states, which in doped crystals missed measurements by more, nearly always falling short, and sometimes had the wrong sign.", "The highest power factor is sought among the dopings of 10¹⁷ to 10²¹ per cm³ that give the coefficient the carriers' own sign, and leave the Fermi level within 0.5 eV of the gap.", "Doping only moves the Fermi level in the static crystal's bands, which is crude at 10²¹ per cm³. Phonon drag and polarons are left out, and whether the crystal can be so doped or so heated isn't calculated.", "The remaining notes are on the crystal's structure and ground state.", "The gap in r²SCAN+rVV10 is typically 20 to 30% too narrow, by our tests."], "caution": "Some of these results are doubtful; see the notes after them.", "values": {"net_doping_per_cm3": [1e+18, 1e+19, 1e+20, 1e+21], "seebeck_coefficient_microvolt_per_K": {"300 K": [738, 539, 340, 138], "600 K": [763, 565, 366, 159], "900 K": [777, 579, 380, 175]}, "seebeck_coefficient_with_scattering_by_density_of_states_microvolt_per_K": {"300 K": [716, 518, 319, 116], "600 K": [752, 553, 354, 148], "900 K": [770, 571, 372, 168]}, "seebeck_coefficient_by_axis_microvolt_per_K": {"best conducting": {"300 K": [742, 543, 344, 140], "600 K": [764, 565, 366, 159], "900 K": [777, 578, 379, 174]}, "second": {"300 K": [717, 518, 320, 115], "600 K": [750, 551, 352, 146], "900 K": [765, 567, 368, 162]}, "third": {"300 K": [793, 594, 396, 196], "600 K": [796, 597, 398, 191], "900 K": [811, 613, 414, 211]}}, "conductivity_over_relaxation_time_1e18_per_ohm_m_s": {"300 K": [0.0015, 0.015, 0.14, 1.2], "600 K": [0.00072, 0.0072, 0.071, 0.61], "900 K": [0.00047, 0.0047, 0.047, 0.41]}, "conductivity_over_relaxation_time_by_axis_1e18_per_ohm_m_s": {"best conducting": {"300 K": [0.003, 0.029, 0.29, 2.4], "600 K": [0.0015, 0.015, 0.14, 1.3], "900 K": [0.00097, 0.0097, 0.096, 0.84]}, "second": {"300 K": [0.0012, 0.012, 0.11, 0.86], "600 K": [0.00051, 0.005, 0.049, 0.41], "900 K": [0.00031, 0.0031, 0.031, 0.26]}, "third": {"300 K": [0.00025, 0.0025, 0.025, 0.24], "600 K": [0.00017, 0.0017, 0.017, 0.16], "900 K": [0.00013, 0.0013, 0.013, 0.12]}}, "fermi_level_below_the_valence_band_top_eV": {"300 K": [-0.19, -0.13, -0.07, 0.0], "600 K": [-0.41, -0.29, -0.17, -0.05], "900 K": [-0.64, -0.47, -0.29, -0.1]}, "conductivity_mass_in_electron_masses": {"300 K": [19, 19, 20, 24], "600 K": [39, 39, 40, 46], "900 K": [60, 60, 60, 69]}, "seebeck_mass_in_electron_masses": {"300 K": [6.6, 6.6, 6.5, 5.4], "600 K": [4.0, 4.0, 4.0, 3.3], "900 K": [3.0, 3.0, 3.0, 2.6]}, "highest_power_factor_over_relaxation_time_1e10_W_per_m_K2_s": {"300 K": 2.6, "600 K": 1.7, "900 K": 1.3}, "doping_at_that_power_factor_per_cm3": {"300 K": 5e+20, "600 K": 6e+20, "900 K": 7e+20}, "seebeck_coefficient_at_that_power_factor_microvolt_per_K": {"300 K": 196, "600 K": 206, "900 K": 207}, "gap_of_these_bands_eV": 5.33}, "structure": {"cell": {"a": 12.095, "b": 8.066, "c": 10.268, "beta": 102.83}, "sites": [["Ca", "4e", 0, 0.1872, 0.25], ["C", "8f", 0.033, 0.4206, 0.5236], ["C", "8f", 0.1501, 0.4214, 0.4933], ["O", "8f", 0.0288, 0.2833, 0.0446], ["O", "8f", 0.0785, 0.0582, 0.878], ["O", "8f", 0.1374, 0.3851, 0.3539], ["O", "8f", 0.164, -0.0032, 0.2195], ["O", "8f", 0.1882, 0.2437, 0.818], ["N", "8f", 0.1451, 0.1059, 0.8047], ["H", "8f", 0.0416, 0.4082, 0.6317], ["H", "8f", 0.0529, 0.2072, -0.0188], ["H", "8f", 0.1883, 0.4564, 0.0148], ["H", "8f", 0.2034, 0.3278, 0.5541], ["H", "8f", 0.205, 0.4246, 0.326]], "relaxed_in": "r²SCAN+rVV10", "starting_structure": "a measured one from the Crystallography Open Database"}, "ground_state": {"method": "r²SCAN+rVV10", "program": "dft", "energy_above_hull_meV_per_atom": 467, "magnetic_order": "none"}, "notes_on_the_results": {"notes": ["The holes are so heavy that they may hop rather than move in bands, which the calculation assumes.", "The bands are r²SCAN's, corrected by a fit to HSE06's own levels at 34 k-points. Near the edges the fit misses a point that is left out of it by about 3 meV, on average.", "The bands have a gap of 5.33 eV.", "Within 0.3 eV of their top, the valence bands have maxima at the zone-boundary point k = (0.5, 0.5, 0) (one valley) and at the zone-boundary point k = (0.5, 0.5, −0.5) (one valley, 0.05 eV lower). Here k is in the reciprocal axes of the conventional cell. Valleys with a barrier of under 15 meV between them count as one. Where two bands cross, the interpolation can make the crossing look like a valley.", "The sums count the calculated bands' states within 1.2 eV of the band edges, with BoltzTraP2's limit on the Fermi function's argument (fd._FD_XMAX) set to 60. For the second set, our script finds the mean squared velocity at each energy in bins of 0.005 meV, on up to eight randomly shifted k-meshes.", "BoltzTraP2 interpolated the bands from 160 k-points that symmetry leaves distinct, and misses further points near the edges by about 1 meV. The crystal's lattice planes lie up to 10.0 Å apart, so each k-point near a band edge was put on a line of 12 across the zone, at right angles to those planes. As a check, the sums were repeated with lines of half as many, and with a Fourier series that is smoother from one line to the next, each time with other random shifts. That changes the given tables of Seebeck coefficients and conductivities by 3% or less, with a coefficient's size taken as at least 86 μV/K and at most 500.", "The remaining notes are on the crystal's structure and ground state.", "Its volume ends 8% smaller than in the measured structure from which it began. The calculation leaves out thermal and zero-point expansion."]}, "run_times": {"this_property": ["r²SCAN single point, 2 runs (54 atoms): 9 s (24 k-points) and 13 s (75 k-points) on 16 vCPUs (AMD EPYC).", "r²SCAN single point with band energies, 2 runs (54 atoms, 24 k-points): 11 s (bands at 35 k-points) and 27 s (bands at 53 k-points) on 16 vCPUs (AMD EPYC).", "r²SCAN+SOC single point with band energies, 4 runs (54 atoms, 24 k-points): from 27 s (bands at 4 k-points) to 96 s (bands at 50 k-points) on 16 vCPUs (Intel Xeon), summing to 3.2 min.", "Gaussian-process model of a hybrid's correction to the bands, 3 runs: 1 s each on 4 vCPUs (AMD EPYC), summing to 3 s.", "HSE06+SOC single point with band energies, 4 runs (54 atoms, 9 k-points, light settings): from 1.7 min to 2.7 min (both of those: bands at 6 k-points) on 32 vCPUs (Intel Xeon), summing to 8.1 min.", "r²SCAN+SOC single point with band energies, 2 runs (54 atoms, 24 k-points, bands at 59 k-points): 2.6 to 2.9 min each on 16 vCPUs (Intel Xeon).", "BoltzTraP2, band interpolation and Boltzmann transport, 3 runs (54 atoms, 14 bands): from 14 s (82 irreducible k-points) to 19 s (160 irreducible k-points) on 4 vCPUs (Intel Xeon), summing to 48 s.", "BoltzTraP2, band interpolation and search for valleys (54 atoms, 14 bands, 48 irreducible k-points): 3 s on 4 vCPUs (Intel Xeon).", "Together these used 7.0 vCPU-hours."]}}